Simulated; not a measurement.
{"formula": "Hf3ZrS8", "space_group": "R-3m", "property": "electric field gradients and quadrupole couplings", "method": {"name": "r²SCAN+rVV10", "program": "dft", "known_error": "In our tests on 74 crystals, 83 quadrupole couplings of various elements lay typically 10% from the measured ones, and within 25% four times in five, though small ones can be far off."}, "notes": ["The gradients are for atoms at rest. Vzz is the tensor's principal value of largest size. A coupling is the size of eQVzz/h, for the isotope's tabulated quadrupole moment Q (Stone, IAEA, INDC(NDS)-0833, 2021). A site's number counts its element's sites in the structure's order.", "Spin–orbit coupling is left out, which can move the gradients at and beside Hf. In our tests it moved some heavy elements' by next to nothing, and Bi's in Bi₂Se₃ by over half.", "The remaining notes are on the crystal's structure and ground state.", "The gap in r²SCAN+rVV10 is typically 20 to 30% too narrow, by our tests."], "values": {"sites": {"Hf": {"Vzz_1e21_V_per_m2": -1.57, "asymmetry": 0.09, "isotope": "177Hf", "quadrupole_coupling_size_MHz": 128, "highest_NQR_line_MHz": 27.4}, "Zr": {"Vzz_1e21_V_per_m2": -0.26, "asymmetry": 0.0, "isotope": "91Zr", "quadrupole_coupling_size_MHz": 1.11, "highest_NQR_line_MHz": 0.332}, "S1": {"Vzz_1e21_V_per_m2": -0.69, "asymmetry": 0.0, "Vzz_axis": "along c", "isotope": "33S", "quadrupole_coupling_size_MHz": 1.16, "highest_NQR_line_MHz": 0.579}, "S2": {"Vzz_1e21_V_per_m2": 0.41, "asymmetry": 0.75, "Vzz_axis": "at right angles to c", "isotope": "33S", "quadrupole_coupling_size_MHz": 0.69, "highest_NQR_line_MHz": 0.376}}}, "structure": {"cell": {"a": 7.289, "c": 18.011}, "sites": [["Hf", "9d", 0.5, 0, 0.5], ["Zr", "3b", 0, 0, 0.5], ["S", "6c", 0, 0, 0.2463], ["S", "18h", 0.1653, 0.8347, 0.0868]], "relaxed_in": "r²SCAN+rVV10", "starting_structure": "a calculated one from the Alexandria database"}, "ground_state": {"method": "r²SCAN+rVV10", "program": "dft", "energy_above_hull_meV_per_atom": 8, "magnetic_order": "none"}, "notes_on_the_results": {"notes": ["By Löwdin's projections, S1's p orbital along the axis of Vzz holds 1.56 electrons, and the two across it 1.53 each on average; S2's p orbital along the axis of Vzz holds 1.53 electrons, and the two across it 1.55 each on average. These counts move charge from anions to cations, so they compare only between sites with like neighbours, and to about 0.03 electron. In our tests an imbalance of under 0.2 electron followed the gradient poorly."]}, "run_times": {"this_property": ["r²SCAN+rVV10 single point with electric field gradients (12 atoms, 5×5×5 k-mesh): 18 s on 4 vCPUs (AMD EPYC).", "r²SCAN+rVV10 single point (12 atoms, 5×5×5 k-mesh): 21 s on 4 vCPUs (AMD EPYC).", "Together these used 2.6 vCPU-minutes."]}}